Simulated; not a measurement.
{"formula": "Ag3TiS4", "space_group": "P-43m", "property": "plasma frequency and Fermi velocity", "method": {"name": "r²SCAN+rVV10", "program": "The DFT code and BoltzTraP2 26.3.1", "known_error": "In our tests on 28 metals, its plasma frequencies missed the measured ones by 13% in the median and were mostly too high, most of all in the magnets Fe and FeSn, at 1.7 and 2.6 times the measured."}, "notes": ["BoltzTraP2 interpolated the bands from 56 irreducible k-points. The sums over the Fermi surface are at 300 K, without spin–orbit coupling. The plasma frequency is Drude's, unscreened. All electrons are taken to have one mean free path λ, which isn't calculated. Correlations that make electrons heavier are left out."], "structure": {"cell": {"a": 5.97}, "sites": [["Ag", "3c", 0, 0.5, 0.5], ["Ti", "1b", 0.5, 0.5, 0.5], ["S", "4e", 0.2781, 0.2781, 0.2781]], "relaxed_in": "r²SCAN+rVV10", "starting_structure": "a calculated one from the Alexandria database"}, "values": {"plasma_frequency_eV": 2.13, "rms_fermi_velocity_1e5_m_per_s": 2.94, "resistivity_times_mean_free_path_1e-16_ohm_m2": 32.2}, "ground_state": {"method": "r²SCAN+rVV10", "program": "dft", "energy_above_hull_meV_per_atom": 116, "magnetic_order": "none"}, "notes_on_the_results": {"notes": ["On their own k-mesh, these sums have 0.53 states per eV and atom at the Fermi level."]}, "run_times": {"this_property": ["r²SCAN+rVV10 single point with band energies, 2 runs (8 atoms, 256 k-points): 13 s (bands at 28 k-points) and 23 s (bands at 56 k-points) on 4 vCPUs (AMD EPYC).", "r²SCAN+rVV10 single point with band energies (8 atoms, 256 k-points, bands at 320 k-points): 14 s on 16 vCPUs (AMD EPYC).", "BoltzTraP2, band interpolation and Boltzmann transport, 2 runs (8 atoms, 3 bands): 2 s (28 irreducible k-points) and 3 s (56 irreducible k-points) on 4 vCPUs (AMD EPYC).", "Together these used 6.5 vCPU-minutes."]}}